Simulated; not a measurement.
{"formula": "MgTi4Pt5", "space_group": "P4/mmm", "property": "relaxed structure and formation energy", "method": {"name": "r²SCAN", "program": "our DFT code", "known_error": "On alloys and other crystals with few anions or none in our tests, it missed measured formation enthalpies by 0.05 eV per atom and volumes by 1.5% on average. Its competing phases and elements may have used any of our builds. Put on one zero, their energies agreed within 0.13 meV per atom in nine of ten, but about one magnetic run in fifty ended in another state."}, "notes": ["A learned potential took the relaxation's first steps, and DFT finished it. No distortion of lower symmetry was looked for, except any that an order of spins or orbitals brings, so the crystal may be unstable against one.", "The values with spin–orbit coupling rest on a further run, with no atom moved and the spins started along c. All the others leave it out. In our tests on six compounds, our DFT code and VASP differed by 0.01 eV per atom on average in the coupling's effect on the formation energy.", "The hull is built from a list of measured and predicted phases of these elements, in the same method. Most of those were relaxed by a learned potential and then loosely by DFT, which in a few left the potential's cell as it was.", "In our tests the cohesive energies of 22 transition metals missed by 0.4 eV per atom on average, and a compound carries its elements' errors in proportion.", "The states at the Fermi level are averaged over about 0.1 eV.", "A label such as Ti1 counts that element's sites, in the structure's order.", "The formation energy is relative to hcp Mg, ω-Ti (lower in r²SCAN than its usual form) and fcc Pt.", "Our list of phases has no other structure of this formula, so none was compared.", "r²SCAN can give a metal moments that are too large, or that the real one lacks, and can choose the wrong order."], "caution": "Some of these results are doubtful; see the notes after them.", "values": {"formation_energy_eV_per_atom": -0.977, "energy_above_hull_meV_per_atom": 14, "cohesive_energy_eV_per_atom": 5.86, "band_gap_eV": 0.0, "states_at_fermi_level_per_eV_per_atom": 0.49, "unenhanced_sommerfeld_coefficient_mJ_per_K2_per_mol_of_atoms": 1.14, "density_g_per_cm3": 12.84, "volume_Å3_per_atom": 15.4, "magnetic_order": "antiferromagnetic", "kind_of_order_is_decided_in_this_method": false, "net_moment_μB_per_formula_unit": 0.0, "formation_energy_with_spin_orbit_eV_per_atom": -0.964, "band_gap_with_spin_orbit_eV": 0.0, "states_at_fermi_level_with_spin_orbit_per_eV_per_atom": 0.48, "dimensions_of_bonding": 3, "is_polar": false, "nearest_neighbours_Å": {"Ti–Pt": 2.73, "Mg–Pt": 2.77}, "neighbours": {"Mg": "8 Pt at 2.77 Å and 4 Mg at 2.84 Å [cuboctahedron]", "Ti1": "8 Pt (4 at 2.73 and 4 at 2.78 Å) and 4 Ti at 2.84 Å [cuboctahedron]", "Ti2": "8 Pt at 2.78 Å and 4 Ti at 2.84 Å [cuboctahedron]", "Pt1": "8 Ti at 2.78 Å and 4 Pt at 2.84 Å [cuboctahedron]", "Pt2": "4 Ti at 2.73 Å, 4 Mg at 2.77 Å and 4 Pt at 2.84 Å [cuboctahedron]", "Pt3": "8 Ti at 2.78 Å and 4 Pt at 2.84 Å [cuboctahedron]"}, "shortest_distances_of_other_pairs_Å": {"Mg–Ti": 3.75}, "lowest_mixture_of_other_formulas": [{"formula": "TiPt", "space_group": "P2_1/m", "share_of_atoms": 0.6, "formation_energy_eV_per_atom": -1.005, "structure_is_by_analogy": true}, {"formula": "MgTiPt2", "space_group": "P4/mmm", "share_of_atoms": 0.4, "formation_energy_eV_per_atom": -0.97, "structure_is_from": "Alexandria"}], "energy_above_that_mixture_meV_per_atom": 14}, "structure": {"cell": {"a": 2.844, "c": 19.038}, "sites": [["Mg", "1a", 0, 0, 0], ["Ti", "2g", 0, 0, 0.1971], ["Ti", "2g", 0, 0, 0.399], ["Pt", "1d", 0.5, 0.5, 0.5], ["Pt", "2h", 0.5, 0.5, 0.1004], ["Pt", "2h", 0.5, 0.5, 0.2983]], "relaxed_in": "r²SCAN", "before_relaxation": {"source": "a calculated one from the Alexandria database", "space_group": "P4/mmm", "cell": {"a": 2.868, "c": 18.99}, "sites": [["Mg", "1a", 0, 0, 0], ["Ti", "2g", 0, 0, 0.1971], ["Ti", "2g", 0, 0, 0.3992], ["Pt", "1d", 0.5, 0.5, 0.5], ["Pt", "2h", 0.5, 0.5, 0.1007], ["Pt", "2h", 0.5, 0.5, 0.2985]]}}, "notes_on_the_results": {"notes": ["The magnetic order is undecided, since the lowest states are too close to rank with confidence."]}, "run_times": {"relaxation_and_ground_state": ["The learned potential PET-MAD, first guess at the structure, which DFT may not use (10 atoms): 13 s on 4 vCPUs (AMD EPYC).", "Our DFT code, r²SCAN single point, 14 runs (10 atoms): from 10 s (288 k-points, light settings) to 60 s (576 k-points, spin-polarised) on 4 vCPUs (AMD EPYC), summing to 5.8 min.", "Our DFT code, r²SCAN single point, 15 runs (20 atoms, spin-polarised): from 14 s (196 k-points, light settings) to 45 s (162 k-points, light settings) on 16 vCPUs (AMD EPYC), summing to 5.6 min.", "Our DFT code, r²SCAN relaxation, 5 runs (spin-polarised): from 14 s (10 atoms, 242 k-points, 5 steps) to 39 s (20 atoms, 288 k-points, 4 steps) on 16 vCPUs (AMD EPYC), summing to 2.0 min.", "Our DFT code, r²SCAN single point, 6 runs (20 atoms, spin-polarised, light settings): from 44 s (144 k-points) to 73 s (169 k-points) on 16 vCPUs (AMD EPYC), summing to 5.9 min.", "Our DFT code, r²SCAN single point with band energies (20 atoms, 288 k-points, bands at 115 k-points, spin-polarised): 46 s on 16 vCPUs (AMD EPYC).", "Our DFT code, r²SCAN single point with density of states (20 atoms, 98 k-points, 784-point k-mesh for the density of states, spin-polarised): 31 s on 16 vCPUs (AMD EPYC).", "Our DFT code, r²SCAN+SOC single point with density of states (20 atoms, 98 k-points, 784-point k-mesh for the density of states): 1.8 min on 16 vCPUs (AMD EPYC).", "Together these used 4.8 vCPU-hours."]}}